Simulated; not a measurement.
{"formula": "CeO2", "space_group": "Fm-3m", "property": "the electronic and static permittivities, Born charges and optical vibrations at Γ", "method": {"name": "the dielectric response, starting from the crystal as relaxed in BLYP", "program": "our DFT code", "run_in": "BLYP", "as_run": ["Our DFT code calculated the response to a field and the vibrations at Γ by perturbation theory in BLYP, for the relaxed crystal."], "by_quantity": ["birefringence: BLYP, of the electrons alone, at long wavelengths; in size", "refractive index: BLYP, of the electrons alone, at long wavelengths"], "in_general": "Perturbation theory gives the electronic permittivity and, except in most magnets, the Born charges. Where it can't take the ground state's functional, another stands in. Harmonic vibrations give the ions' part. Against measurements, r²SCAN's electronic permittivity was typically 5% off (HSE06's 2%), at worst 31% high or 66% low, and the top frequency 3%. Across 120 crystals, r²SCAN's static permittivity was typically 4% off below 20, and 21% above. Our DFT code gives the electrons' response and force constants. A repeat uses VASP. Our own scripts take slopes where runs give only forces or Berry phases, impose symmetry and sum rules, find the modes, and apply Gonze and Lee's formulas."}, "notes": ["Our DFT code calculated the response to a field and the vibrations at Γ by perturbation theory in BLYP, for the relaxed crystal."], "structure": {"cell": {"a": 5.536}, "sites": [["Ce", "4a", 0, 0, 0], ["O", "8c", 0.25, 0.25, 0.25]], "relaxed_in": "BLYP", "starting_structure": "a measured one from the Crystallography Open Database"}, "values": {"electronic_permittivity": 7.97, "static_permittivity": 32.9, "refractive_index": 2.823, "birefringence": 0, "lowest_optical_vibration_at_Γ_in_cm⁻¹": 241, "highest_vibration_at_Γ_without_the_longitudinal_shift_in_cm⁻¹": 408, "highest_vibration_at_Γ_with_the_longitudinal_shift_in_cm⁻¹": 490}, "notes_on_the_results": {"notes": ["Electronic permittivity ε∞, with the ions held: 7.97. Well below the gap and above the vibrations, the mean gives a refractive index of 2.823.", "Born charges in e, as means over directions: Ce +5.70, O −2.85.", "Static permittivity, with the ions free and the cell held: 32.9. The ions' part comes from the vibration at 241 cm⁻¹, whose kinetic energy is 81% O and 19% Ce.", "Optical vibrations at Γ, without the longitudinal shift, in cm⁻¹: 241* (×3), 408 (×3). Those marked * are infrared-active. The lowest one's kinetic energy is 81% O and 19% Ce, and the highest one's 100% O. With the field that a long polar wave brings, the highest frequency in any direction is 490 cm⁻¹, and that vibration's kinetic energy is 81% O and 19% Ce."]}, "run_times": {"this_calculation": ["Our DFT code, BLYP DFPT Γ-point phonons, permittivity and Born charges with their ground state (3 atoms, 7×7×7 k-mesh, 8×8×8 k-mesh for the field's response in a reduced basis): 14 s on 4 vCPUs (Intel Xeon)."]}}